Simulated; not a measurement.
{"formula": "ScNpBr6", "space_group": "C2/m", "property": "refractive index and optical absorption", "method": {"name": "r²SCAN+rVV10 by independent particles, moved to HSE06's gap, without excitons, local fields, phonons or spin–orbit coupling", "program": "dft", "known_error": "We have no test on magnets, and in our tests on 54 other crystals with direct gaps over 1.2 eV, it missed the refractive index measured below the gap by 3% on average."}, "notes": ["In a magnet one shift for all transitions is crude, and those within an ion's own shell, which colour many such crystals, are missing. Local fields would lower the index and the absorption most for light polarised perpendicular to its layers. In our tests on four layered semiconductors, that index less the one within the layers was 0.2 to 0.6 too high, so a large birefringence may be half the real one, and a small one many times too small or of the wrong sign. With Np, spin–orbit coupling could lower the edge by anything from almost nothing to about 1.2 eV, and no value from this spectrum is corrected for that. If p, d or f levels of Np form a band edge, spin–orbit coupling mixes them, which can brighten a weak or forbidden transition, though not one that parity forbids, and can shrink the spread between polarisations. r²SCAN+rVV10 misplaces the f levels of Np, so the transitions from or to them are unreliable.", "Spin–orbit coupling, which is left out, splits a partly filled f shell, and may change the gap and this spectrum markedly.", "The onsets share the error of HSE06's gap. We have no test on such magnets, and in our tests on four magnetic dioxides of actinides HSE06 missed the measured gap by 0.3 eV on average.", "Coordinates of k are in the reciprocal axes of the conventional cell.", "The remaining notes are on the crystal's structure and ground state.", "A partly filled 5f shell has several states in r²SCAN, and a calculation can end in one that is up to 0.1 eV per atom above the lowest, with another gap and another ranking of the magnetic orders.", "The ground state's moments on neptunium are the spins alone, without the orbital moments that spin–orbit coupling brings. The real moments on neptunium, and their order, may be quite different, or they may vanish.", "r²SCAN puts the filled 5f levels of neptunium too high and the empty ones too low, so the real gap may be much wider than r²SCAN's, as it was by 1.5 to 2 eV in our tests of three dioxides.", "With spin–orbit coupling a gap in r²SCAN+rVV10 is usually too narrow, so it needn't be nearer the real one than the gap without.", "r²SCAN+rVV10 can choose the wrong magnetic order, or give one to a crystal that really has none."], "caution": "The crystal's structure or ground state is in some doubt; see the notes after the results.", "structure": {"cell": {"a": 6.888, "b": 11.564, "c": 6.813, "beta": 107.2}, "sites": [["Sc", "2a", 0, 0, 0], ["Np", "2d", 0, 0.5, 0.5], ["Br", "4i", 0.2473, 0, 0.7673], ["Br", "8j", 0.2235, 0.1625, 0.236]], "relaxed_in": "r²SCAN+rVV10", "starting_structure": "a calculated one from the Alexandria database"}, "values": {"refractive_index_at_long_wavelengths": 1.97, "electronic_permittivity": 3.88, "refractive_index_at_589_nm": 2.05, "refractive_index_at_589_nm_by_polarisation": {"along b": 1.94, "at 28° from c": 2.07, "at 45° from a": 2.13}, "birefringence_at_long_wavelengths": 0.127, "birefringence_at_589_nm": 0.187, "abbe_number": 13, "onset_of_direct_absorption_at_1_per_μm_eV": 2.93, "onset_above_band_gap_eV": 0.19, "onset_of_direct_absorption_at_10_per_μm_eV": 3.08, "direct_absorption_at_589_nm_per_μm": 0, "efficiency_of_an_ideal_solar_cell_0.5_μm_thick_by_direct_absorption_percent": 5.1}, "ground_state": {"method": "r²SCAN+rVV10", "program": "dft", "energy_above_hull_meV_per_atom": 79, "magnetic_order": "ferromagnetic", "kind_of_order_is_decided_in_this_method": false}, "notes_on_the_results": {"notes": ["Every transition is moved up by 1.33 eV, which makes the least direct gap 2.88 eV, as in HSE06. The band gap in HSE06 is 2.74 eV, and without phonons nothing is absorbed between the two.", "The transition across r²SCAN+rVV10's least direct gap, at the zone-boundary point k = (0, 1, 0), is weak: its Kane energy 2|p|²/m is 0.02 eV, as a mean over polarisations. The first transition at that point whose mean Kane energy is 1 eV or more lies 2.19 eV higher.", "Some polarisation reaches 1 per μm at 2.91 eV, and at 3.14 eV all of them do, a spread of 0.23 eV. The first polarisation lies at 53° from a and the last along b, 90° apart.", "Up to 10 eV, the mean ε₂, smoothed by 0.1 eV, has peaks of 1.4 at 3.2 eV, 0.72 at 4.1 eV, 4.3 at 5.4 eV and 4.2 at 7.6 eV.", "Sunlight (AM1.5G) offers 3.6 mA/cm² above the band gap of 2.74 eV, of which a film 500 nm thick on a mirror, with no reflection at its front, absorbs 2.3 by direct transitions. With only the radiative loss of a perfect absorber with that gap, a film's efficiency would be 5.1%.", "The remaining notes are on the crystal's structure and ground state.", "The magnetic order is undecided, since the lowest states are too close to rank with confidence.", "The gap depends on the order: in r²SCAN+rVV10 and on the same k-points, another state, with opposed spins and no net moment, has a gap that is 0.14 eV wider."]}, "run_times": {"this_property": ["HSE06 single point with band energies, 2 runs (8 atoms, 3×3×3 k-mesh, bands at 8 k-points, spin-polarised): 2.1 to 2.4 min each on 16 vCPUs.", "PBEsol+U single point, 2 runs (8 atoms, 12 k-points, spin-polarised): 3 to 24 s each on 4 vCPUs (AMD EPYC).", "PBEsol+U search for the lowest filling of the orbitals (8 atoms, 12 k-points, spin-polarised, light settings): 17 s on 4 vCPUs (AMD EPYC).", "r²SCAN+rVV10 single point with independent-particle optics, 2 runs (8 atoms, 192 k-points, spin-polarised): 39 s (1 k-point for the optics, 34 empty bands) and 2.2 min (63 empty bands, k·p interpolation between the k-points) on 16 vCPUs (AMD EPYC).", "Together these used 2.0 vCPU-hours."]}}